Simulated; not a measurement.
{"formula": "Li3AlF6", "space_group": "Pna2_1", "property": "orbital make-up of the electronic states", "method": {"name": "r²SCAN, with Löwdin's projections of the states", "program": "our DFT code", "known_error": "In our tests on 61 crystals, our DFT code and VASP agreed within 0.05 eV on a centre and 1 point on a share nine times in ten, but another choice of orbitals often changes a share by 10 to 60% of itself, and typically moves a centre by 0.1 eV, or by 0.3 for an early metal's d and 0.7 for a metal's p."}, "notes": ["Our DFT code projects the states on free atoms' orbitals, made orthogonal by Löwdin's method, and our own script averages over energy, so counts and shares are approximate.", "A shell's centre is the mean energy of the middle 80% of its filled states, over all its element's atoms, and its marks are the means around their 10% and 90% points. Its count includes its share of the bonds, so a formally empty shell has one too.", "What a shell has below the lowest energy that is counted, as in the 2s bands of N, O and F, is left out, so its count can be short.", "Energies are from the valence-band top, and states are counted down to −12 eV. A shell may have gaps between its marks, so its centre is a mean and needn't be a level. Weight in a distant band can pull a mark far out, and the centre too.", "The shares of the highest filled and the lowest empty state are means over any states that are degenerate with them. Those within 0.3 eV can differ, since a flatter band nearby can outweigh that state.", "The remaining notes are on the crystal's structure and ground state.", "The gap of a halide in r²SCAN is typically 25 to 35% too narrow, by our tests."], "caution": "Some of these results are doubtful; see the notes after them.", "values": {"filled_shells": {"Al 3p": {"electrons_per_atom": 0.5, "centre_eV": -2.93, "lower_mark_eV": -3.3, "upper_mark_eV": -1.9}, "F 2p": {"electrons_per_atom": 5.8, "centre_eV": -1.55, "lower_mark_eV": -3.3, "upper_mark_eV": -0.3}}, "shares_within_0.3_eV_of_the_valence_band_top_percent": {"F 2p": 100}, "shares_within_0.3_eV_of_the_conduction_band_bottom_percent": {"F 2p": 2, "Al 3p": 1, "the rest": 97}, "shares_of_the_highest_filled_state_percent": {"F 2p": 100}, "shares_of_the_lowest_empty_state_percent": {"F 2p": 1, "the rest": 99}}, "structure": {"cell": {"a": 9.433, "b": 8.188, "c": 4.853}, "sites": [["Li", "4a", 0.1041, 0.0474, 0], ["Li", "4a", 0.1253, 0.6452, 0.4892], ["Li", "4a", 0.1464, 0.4517, 0.994], ["Al", "4a", 0.1285, 0.2597, 0.496], ["F", "4a", 0.0127, 0.4101, 0.6645], ["F", "4a", 0.0241, 0.257, 0.1847], ["F", "4a", 0.0279, 0.0971, 0.6445], ["F", "4a", 0.2255, 0.4334, 0.356], ["F", "4a", 0.237, 0.2659, 0.8009], ["F", "4a", 0.2458, 0.1173, 0.3221]], "relaxed_in": "r²SCAN", "starting_structure": "a calculated one from the Materials Project"}, "ground_state": {"method": "r²SCAN", "program": "our DFT code", "energy_above_hull_meV_per_atom": 0, "magnetic_order": "none"}, "notes_on_the_results": {"notes": ["The rest of the states lies in shells that aren't named, such as most elements' outer s, or in no orbital, as between the atoms. At the conduction-band bottom it is so large that the named shells are a poor description. Most metals' empty p shells aren't projected on, so their neighbours' counts and shares take in part of that weight."]}, "run_times": {"this_property": ["Our DFT code, r²SCAN single point with density of states (40 atoms, 45 k-points, 504-point k-mesh for the density of states): 75 s on 16 vCPUs (AMD EPYC)."]}}